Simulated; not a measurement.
{"subject": "Segregation of O as an interstitial to the (103)[010] symmetric tilt boundary of MoSi2 (C11b)", "series": ["Guests as interstitials at the (103)[010] symmetric tilt boundary of MoSi2 (C11b), in which the guest changes", "O as an interstitial at the grain boundaries of MoSi2 (C11b), in which the boundary changes"], "method": "Plane-wave PAW r²SCAN, at a cutoff of 540 eV, with no spin–orbit coupling, zero-point energy or entropy. The periodic cell has 180 sites and one guest for every 0.99 nm² of the boundary, 10.1 Å from its images. Its size is fixed, and its second boundary, whose atoms are held, is 12.1 Å away. The learned potential PET-MAD proposed forms at the boundary from 66 starts. r²SCAN relaxed 9 of those forms, mostly the likeliest to be lowest. The perfect crystal, in a cell of 81 sites, was searched likewise. Throughout, the perfect crystal included, the guest is an added atom. It may prefer another sort of site, which isn't compared here. A guest beside a vacancy wasn't tried, and a large one may lie lower there. Relaxations ran to 0.015 eV/Å, looser than the program's default, on 4 k-points with a Gaussian smearing of 0.25 eV. Each energy is a single point on 24 k-points, at a smearing of 0.15 eV, with a search for lower electronic states, extrapolated to no smearing. In those the program solves a few k-points and interpolates to the rest, which isn't its default, and the search's trials take a coarser mesh. The other cells' meshes are about as dense. The other methods are such single points on r²SCAN's lowest structures, scaled to their own volume of MoSi2: PBEsol (510 eV, lengths × 0.9978) and RPBE (510 eV, lengths × 1.0101). Neighbours are an element's atoms up to 1.25 times as far as its nearest. A segregation energy is a form's energy less that of the guest's lowest form in the perfect crystal, so a negative one means that the boundary binds it. The perfect crystal's lowest form was also relaxed in r²SCAN in a cell of 432 sites. That changes its lowest energy by -0.08 eV in r²SCAN, -0.08 eV in PBEsol and -0.08 eV in RPBE, and the segregation energies count from there. Whether the guest would dissolve or precipitate isn't tested.", "known_errors": "In our tests on 6 cases in conducting compounds, twice the area moved the lowest segregation energy by 0.03 eV on average (3% of the mean size, and at most 0.05 eV), and the change in the work of separation by 0.02 eV on average (2% of the mean size, and at most 0.03 eV). Harder searches on other potentials found a form over 0.05 eV lower, in the bulk or at the boundary, in 1 of 20 random cases, and on the faces in 1 of 20. The wider cells were of NiAl, RuAl and TiN, the searches were in those, ZrN and TaN, and neither had a silicide or an antisite. An added guest in a conducting compound has many forms. In MoSi2 and WSi2 a defect's energy can converge slowly with the cell's size. So a weak binding's sign may differ at a lower coverage. ", "lab_check": "Too few measurements could be compared to pass or fail our segregation energies in conducting compounds. Against the only one, a loosely measured free energy in NiAl, r²SCAN bound the guest too strongly, by 438% of the measured size.", "clean_boundary": {"method": "r²SCAN", "crystal": "C11b", "disorientation_deg": 78.4, "energy_J_m2": 0.788, "excess_volume_A": -0.0, "work_of_separation_J_m2": 4.03, "roomiest_hole_radius_A": 1.75, "roomiest_hole_radius_in_the_bulk_A": 1.73, "repeat_in_coincidence_cells": 1, "found_by": "A search of 3,470 trials on interatomic potentials, ranked by the learned PET-MAD, varied the grains' slide, the boundary's number of atoms and its repeat, at the crystal's composition. r²SCAN relaxed the lowest candidates, and this is the lowest of those that ended soundly, or the simplest that ties with it."}, "in_the_perfect_crystal": [{"form": "interstitial", "r²SCAN": {"nearest_site_of_the_clean_cell_A": 1.65, "guest_to_neighbours_A": {"Si": [1.79, 1.79], "Mo": [2.04, 2.04]}, "guest_Voronoi_volume_A3": 8.7, "largest_move_of_the_host_A": 0.22, "guest_Bader_charge_e": -1.67}}, {"form": "interstitial", "r²SCAN": {"nearest_site_of_the_clean_cell_A": 1.19, "guest_to_neighbours_A": {"Si": [1.6, 1.74], "Mo": [1.98]}, "guest_Voronoi_volume_A3": 9.4, "largest_move_of_the_host_A": 0.45, "guest_Bader_charge_e": -1.73, "above_the_lowest_eV": 0.14}}], "at_the_boundary": [{"form": "interstitial, 0.7 Å from the plane", "such_places_per_nm2": 10.09, "r²SCAN": {"nearest_site_of_the_clean_cell_A": 1.19, "guest_to_neighbours_A": {"Si": [1.67, 1.88, 1.92], "Mo": [2.06]}, "guest_Voronoi_volume_A3": 9.2, "largest_move_of_the_host_A": 0.55, "guest_Bader_charge_e": -1.75, "segregation_energy_eV": -1.27}}, {"form": "interstitial, 0.7 Å from the plane", "such_places_per_nm2": 10.09, "r²SCAN": {"nearest_site_of_the_clean_cell_A": 1.19, "guest_to_neighbours_A": {"Si": [1.67, 1.88, 1.91], "Mo": [2.05]}, "guest_Voronoi_volume_A3": 9.3, "largest_move_of_the_host_A": 0.55, "guest_Bader_charge_e": -1.75, "segregation_energy_eV": -1.26}}, {"form": "interstitial, 1.1 Å from the plane", "such_places_per_nm2": 10.09, "r²SCAN": {"nearest_site_of_the_clean_cell_A": 1.49, "guest_to_neighbours_A": {"Si": [1.71, 1.88], "Mo": [2.12, 2.12]}, "guest_Voronoi_volume_A3": 9.0, "largest_move_of_the_host_A": 0.27, "guest_Bader_charge_e": -1.66, "segregation_energy_eV": -0.96}}, {"form": "interstitial, 3.5 Å from the plane", "such_places_per_nm2": 10.09, "r²SCAN": {"nearest_site_of_the_clean_cell_A": 1.46, "guest_to_neighbours_A": {"Si": [1.7, 1.9, 1.9], "Mo": [2.07]}, "guest_Voronoi_volume_A3": 9.6, "largest_move_of_the_host_A": 0.63, "guest_Bader_charge_e": -1.73, "segregation_energy_eV": -0.76}}, {"form": "interstitial, 0.6 Å from the plane", "such_places_per_nm2": 10.09, "r²SCAN": {"nearest_site_of_the_clean_cell_A": 1.42, "guest_to_neighbours_A": {"Si": [1.71, 1.84, 1.85], "Mo": [2.04]}, "guest_Voronoi_volume_A3": 8.9, "largest_move_of_the_host_A": 0.34, "guest_Bader_charge_e": -1.78, "segregation_energy_eV": -0.53}}, {"form": "interstitial, 3.5 Å from the plane", "such_places_per_nm2": 10.09, "r²SCAN": {"nearest_site_of_the_clean_cell_A": 1.58, "guest_to_neighbours_A": {"Si": [1.8, 1.8], "Mo": [2.06, 2.11]}, "guest_Voronoi_volume_A3": 9.2, "largest_move_of_the_host_A": 0.5, "guest_Bader_charge_e": -1.64, "segregation_energy_eV": -0.43}}], "lowest_form": {"segregation_energy_eV": {"r²SCAN": -1.27, "PBEsol": -1.09, "RPBE": -1.09}, "agreement": "The methods agree on the sign. In r²SCAN, PBEsol and RPBE the boundary binds the guest. They span 0.18 eV, or 14% of the largest."}, "cohesion": {"method": "The cell is parted at the weakest cut that was found for the clean boundary (others may be as weak) by 13 Å of vacuum, with a dipole correction, and relaxed. The change in the work of separation is the guest's energy on the faces less that in its lowest form at the boundary (Rice and Wang's measure), so a positive one strengthens it and a negative one embrittles it. This is ideal brittle parting, with no plasticity, and it matters only as far as the guest gathers there. r²SCAN relaxed 5 of the potential's forms on the faces.", "lab_check": "Too few measurements could be compared to pass or fail our changes to cohesion in conducting compounds. r²SCAN had the right sign for 0 of 2 guests that mechanical tests find to strengthen NiAl's boundaries, or for 2 of 2 with the guest left where the cut finds it. No other compound was checked.", "with_the_guest_in_its_lowest_form_on_or_just_under_either_face": {"form": "added, 0.9 Å beyond the outermost plane of a face that ends in Mo and Si", "r²SCAN": {"guest_to_neighbours_A": {"Si": [1.66], "Mo": [2.17, 2.17]}, "largest_move_of_the_host_A": 0.46, "guest_Bader_charge_e": -1.44, "change_in_work_function_eV": -0.05, "segregation_energy_eV": -4.67}, "change_in_work_of_separation_eV_per_guest": {"r²SCAN": -3.4, "PBEsol": -3.23, "RPBE": -3.31}, "at_this_coverage": {"r²SCAN": {"J_m2": -0.55, "percent_of_the_clean_work": -13.6}}, "agreement": "The methods agree on the sign. In r²SCAN, PBEsol and RPBE it lowers the work of separation of the boundary. They span 0.17 eV, or 5% of the largest."}, "with_the_guest_left_where_that_cut_finds_it": "the same form"}, "structure": {"about": "The lowest form at the boundary, relaxed in r²SCAN, in Å, from the guest outwards. The boundary is normal to z.", "cell": [[8.004, 6.192, 0.0], [-8.004, 6.192, 0.0], [0.0, 0.0, 24.246]], "atoms": "O 0.00 0.00 0.00; Si -0.75 0.92 1.18; Si 0.92 -1.48 0.70; Si 0.98 1.02 -1.30; Mo -0.74 -1.20 -1.49; Si 2.52 0.67 0.71; Si -2.33 -1.54 0.72; Si -2.33 1.00 -1.36; Mo 0.95 2.76 0.75; Mo 2.54 -1.08 -1.34; Mo -0.78 -1.02 2.79; Si 0.95 1.03 2.81; Si -0.66 3.04 -1.28; Si 0.91 -3.12 -1.31; Si 0.91 -0.66 -3.33; Mo -2.32 2.68 0.72; Mo -0.69 -3.52 0.71; Mo -0.67 1.39 -3.31; Mo 2.45 -1.04 2.74; Si -2.45 1.02 2.83; Si -3.91 0.64 0.72; Si -2.29 -3.13 -1.35; Si -2.29 -0.69 -3.36; Si 2.53 3.09 -1.31; Si 0.86 -3.09 2.73; Mo -3.88 -1.06 -1.30; Si -0.73 3.15 2.78; Mo 2.50 -3.53 0.72; Mo 2.52 1.40 -3.34; Si 4.09 -1.51 0.71; Si -0.69 -2.77 -3.40; Si 4.12 0.99 -1.32; Si -2.33 -3.09 2.74; Si -0.71 4.70 0.71; Si 2.49 3.11 2.76; Si 0.86 -0.62 4.77; Si 0.91 3.45 -3.34; Mo -3.96 -1.04 2.76; Mo 4.11 2.67 0.72; Si 2.52 -2.74 -3.36; Si 4.09 1.02 2.75; Mo -0.74 1.44 4.78; Si -3.90 3.07 -1.32; Mo -3.89 1.40 -3.34; Si -2.28 3.45 -3.34; Si 4.12 -0.65 -3.34; Si -2.34 -0.62 4.78; Mo 0.93 5.14 -1.32; Si -0.69 -5.20 -1.32; Si -0.69 -0.26 -5.37; Si -0.74 -2.70 4.79; Mo 2.47 1.44 4.78; Si 0.92 1.82 -5.34; Si -3.95 3.12 2.74; Si -5.50 0.99 -1.31; Si -5.50 -1.49 0.73; Si 5.70 0.64 0.71; Si -3.89 -2.74 -3.36; Si -0.73 -5.17 2.74; Mo 0.92 -4.80 -3.34; Mo 0.85 5.17 2.76; Mo 0.92 -2.32 -5.37; Si 2.51 -0.26 -5.37; Mo 5.73 -1.07 -1.31; Si 0.87 3.50 4.79; Si 2.46 -2.70 4.78; Si -2.29 1.82 -5.34; Si -5.55 1.02 2.74; Si 4.07 -0.61 4.76; Mo -2.31 -2.32 -5.39; Mo 5.65 -1.04 2.75; Mo -3.95 1.44 4.78; Si -2.34 3.50 4.79; Si -5.49 -0.65 -3.33; Si -0.68 5.54 -3.32; Mo -0.69 3.87 -5.35; Si -3.89 -0.26 -5.38; Mo 5.71 1.38 -3.34; Si -3.94 -2.70 4.79; Mo 0.86 -4.75 4.77; Si -0.74 -0.22 6.81; Si -0.69 -4.37 -5.35; Si 4.12 1.82 -5.35; Mo 2.51 3.88 -5.36; Si 0.86 1.86 6.78; Mo 4.12 -2.32 -5.36; Si -7.11 0.64 0.71; Mo 0.86 -2.28 6.79; Si 2.46 -0.22 6.81; Si -5.54 -0.61 4.76; Si -0.74 5.58 4.76; Si -2.34 1.86 6.78; Mo 0.91 0.17 -7.38; Mo -2.34 -2.28 6.79; Mo 5.67 1.43 4.77; Si -0.69 -1.88 -7.37; Mo -2.29 0.18 -7.38; Si -0.69 2.22 -7.38; Si 5.72 -0.26 -5.37; Mo -0.74 3.92 6.79; Si -3.95 -0.22 6.81; Si -5.49 1.83 -5.35; Si 2.52 -1.88 -7.37; Si -0.74 -4.33 6.78; Si 2.51 2.22 -7.38; Si 4.07 1.86 6.78; Mo 2.46 3.91 6.79; Mo 4.06 -2.28 6.79; Si 0.91 -3.97 -7.39; Mo 4.11 0.17 -7.38; Si -3.89 -1.89 -7.37; Si 0.91 4.31 -7.36; Si -3.89 2.22 -7.38; Si -2.29 -3.97 -7.39; Si -2.29 4.31 -7.36; Mo 0.86 0.20 8.81; Si 5.66 -0.22 6.80; Si -7.09 -0.26 -5.37; Si -5.55 1.86 6.78; Si -0.74 -1.86 8.80; Mo -2.34 0.20 8.81; Si -0.74 2.25 8.82; Mo -5.49 0.17 -7.38; Si 2.46 -1.86 8.80; Si 2.46 2.25 8.82; Si -0.69 0.59 -9.39; Si 0.91 -1.48 -9.39; Si 0.86 -3.94 8.82; Mo 4.06 0.20 8.81; Si 2.51 0.59 -9.39; Si -2.29 -1.48 -9.39; Mo 0.93 2.65 -9.39; Si -3.94 -1.86 8.80; Si 0.86 4.34 8.79; Si -7.14 -0.22 6.80; Si -3.94 2.25 8.82; Si -2.34 -3.94 8.82; Mo -2.27 2.65 -9.39; Mo -0.67 -3.54 -9.40; Si -2.34 4.34 8.79; Si -3.89 0.59 -9.39; Mo 2.53 -3.54 -9.39; Si 4.11 -1.49 -9.39; Mo 7.32 0.17 -7.38; Mo -5.54 0.20 8.81; Si -0.69 4.71 -9.39; Mo 4.13 2.65 -9.40; Si -0.74 0.61 10.83; Si 0.86 -1.47 10.82; Si -5.50 -1.49 -9.39; Si 5.71 0.59 -9.39; Si 2.47 0.61 10.83; Si -2.34 -1.47 10.82; Mo 0.84 2.67 10.82; Mo -2.36 2.67 10.82; Mo -0.76 -3.53 10.82; Mo 7.26 0.20 8.81; Mo -0.71 -1.05 -11.41; Si 0.89 0.97 -11.41; Si -3.94 0.61 10.83; Mo 2.44 -3.53 10.82; Si 4.07 -1.47 10.82; Si -2.32 0.97 -11.41; Mo 2.49 -1.05 -11.41; Si -7.09 0.59 -9.39; Si -0.74 4.72 10.82; Si 0.89 -3.06 -11.41; Si -0.71 3.13 -11.41; Mo 4.05 2.67 10.82; Si -2.32 -3.06 -11.41; Si 2.49 3.13 -11.41; Mo -3.92 -1.05 -11.41; Si 4.09 0.97 -11.41; Si 5.67 0.61 10.83; Si -5.54 -1.47 10.82; Si -3.92 3.13 -11.41; Mo 0.89 5.14 -11.41; Si -0.71 -5.22 -11.41; Si -5.52 0.97 -11.41; Mo 5.69 -1.05 -11.41; Si -7.14 0.61 10.83"}, "run_times": ["relaxations with the learned potential PET-MAD, which propose the guest's sites, 3 runs (81 to 180 atoms): 119 to 648 s each on 16 vCPUs (AMD EPYC).", "r²SCAN relaxation, 27 runs (81 to 181 atoms): 50 to 693 s each on 8 vCPUs (AMD EPYC, Intel Xeon).", "r²SCAN single point, with a search for lower electronic states, in the DFT code, 5 runs (81 to 82 atoms): 267 to 437 s each on 8 vCPUs (AMD EPYC).", "PBEsol stresses of the perfect crystal, for its lattice, in the DFT code (3 atoms): 20 s on 16 vCPUs (AMD EPYC).", "PBEsol single point, with a search for lower electronic states, in the DFT code, 4 runs (81 to 82 atoms): 125 to 253 s each on 8 vCPUs (AMD EPYC).", "RPBE stresses of the perfect crystal, for its lattice, in the DFT code (3 atoms): 19 s on 16 vCPUs (AMD EPYC).", "RPBE single point, with a search for lower electronic states, in the DFT code, 4 runs (81 to 82 atoms): 143 to 227 s each on 8 vCPUs (AMD EPYC).", "r²SCAN single point, with a search for lower electronic states, in the DFT code (180 atoms): 923 s on 16 vCPUs (AMD EPYC).", "r²SCAN single point, with a search for lower electronic states, in the DFT code, 9 runs (180 to 181 atoms): 32 to 67 s each on one H200.", "PBEsol single point, with a search for lower electronic states, in the DFT code, 4 runs (180 to 181 atoms): 19 to 40 s each on one H200.", "RPBE single point, with a search for lower electronic states, in the DFT code, 4 runs (180 to 181 atoms): 21 to 36 s each on one H200.", "r²SCAN relaxation, 9 runs (180 to 181 atoms): 12 to 25 s each on one H200.", "rev-vdW-DF2 stresses of the perfect crystal, for its lattice, in the DFT code (3 atoms): 36 s on 16 vCPUs (Intel Xeon).", "rev-vdW-DF2 single point, with a search for lower electronic states, in the DFT code, 2 runs (81 to 82 atoms): 183 to 313 s each on 8 vCPUs (AMD EPYC, Intel Xeon).", "r²SCAN relaxation (433 atoms): 20 s on one H100.", "r²SCAN single point, with a search for lower electronic states, in the DFT code, 2 runs (432 to 433 atoms): 61 to 83 s each on one H100.", "PBEsol single point, with a search for lower electronic states, in the DFT code, 2 runs (432 to 433 atoms): 28 to 42 s each on one H100.", "RPBE single point, with a search for lower electronic states, in the DFT code, 2 runs (432 to 433 atoms): 34 to 42 s each on one H100.", "rev-vdW-DF2 single point, with a search for lower electronic states, in the DFT code, 2 runs (432 to 433 atoms): 29 to 45 s each on one H100."]}